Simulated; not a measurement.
{"formula": "MnFeCoGa", "space_group": "F-43m", "property": "plasma frequency and Fermi velocity", "method": {"name": "r²SCAN", "program": "The DFT code and BoltzTraP2 26.3.1", "known_error": "In our tests on 28 metals, its plasma frequencies missed the measured ones by 13% in the median and were mostly too high, most of all in the magnets Fe and FeSn, at 1.7 and 2.6 times the measured."}, "notes": ["BoltzTraP2 interpolated the bands from 512 irreducible k-points. The sums over the Fermi surface are at 300 K, without spin–orbit coupling, averaged over magnetic domains. The plasma frequency is Drude's, unscreened. All electrons are taken to have one mean free path λ, which isn't calculated. Correlations that make electrons heavier are left out.", "These are the figures of the magnetic order that is given, and can change much with that order.", "The remaining notes are on the crystal's structure and ground state.", "r²SCAN puts the magnetic metals Cr, Fe and Co too low in energy beside many of their compounds, so one that has been made can seem unstable, most of all where that element is among its competing phases.", "r²SCAN can give a metal moments that are too large, or that the real one lacks, and can choose the wrong order."], "caution": "The crystal's structure or ground state is in some doubt; see the notes after the results.", "values": {"plasma_frequency_eV": 2.13, "rms_fermi_velocity_1e5_m_per_s": 2.19, "resistivity_times_mean_free_path_1e-16_ohm_m2": 24.6}, "structure": {"cell": {"a": 5.79}, "sites": [["Mn", "4a", 0, 0, 0], ["Fe", "4c", 0.25, 0.25, 0.25], ["Co", "4d", 0.75, 0.75, 0.75], ["Ga", "4b", 0.5, 0.5, 0.5]], "relaxed_in": "r²SCAN", "starting_structure": "a calculated one from the Materials Project"}, "ground_state": {"method": "r²SCAN", "program": "dft", "energy_above_hull_meV_per_atom": 161, "magnetic_order": "antiferromagnetic", "kind_of_order_is_decided_in_this_method": false}, "notes_on_the_results": {"notes": ["On their own k-mesh, these sums have 0.44 states per eV and atom at the Fermi level.", "The remaining notes are on the crystal's structure and ground state.", "The magnetic order is undecided, since the lowest states are too close to rank with confidence.", "The pattern of the opposed spins is in doubt, since the order that was lowest in rougher runs seems to lack a change of structure by which the ground state gained.", "In its magnetic order, a distortion shifts atoms by up to 0.05 Å, which is averaged out in the structure that is given."]}, "run_times": {"this_property": ["r²SCAN single point with band energies, 5 runs (8 atoms, 2,048 k-points, spin-polarised): from 26 s (bands at 98 k-points) to 43 s (bands at 320 k-points) on 16 vCPUs (AMD EPYC), summing to 2.9 min.", "BoltzTraP2, band interpolation and Boltzmann transport, 3 runs (8 atoms, 14 bands): from 6 s (98 irreducible k-points) to 8 s (512 irreducible k-points) on 4 vCPUs (AMD EPYC), summing to 21 s.", "Together these used 48 vCPU-minutes."]}}